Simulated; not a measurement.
{"formula": "Ti2V4Fe3C3", "space_group": "C2/c", "property": "relaxed structure and formation energy", "method": {"name": "r²SCAN", "program": "dft", "known_error": "On magnetic metals in our tests, it missed measured formation enthalpies by 0.08 eV per atom and volumes by 2% on average. Its competing phases and elements may have used any of our builds. Put on one zero, their energies agreed within 0.13 meV per atom in nine of ten, but about one magnetic run in fifty ended in another state."}, "notes": ["A learned potential took the relaxation's first steps, and DFT finished it. No distortion of lower symmetry was looked for, except any that an order of spins or orbitals brings, so the crystal may be unstable against one.", "The hull is built from a list of measured and predicted phases of these elements, in the same method. Most of those were relaxed by a learned potential and then loosely by DFT, which in a few left the potential's cell as it was.", "In our tests the cohesive energies of 22 transition metals missed by 0.4 eV per atom on average, and a compound carries its elements' errors in proportion.", "The states at the Fermi level are averaged over about 0.1 eV.", "A label such as V1 counts that element's sites, in the structure's order.", "Our list of phases has no other structure of this formula, so none was compared.", "r²SCAN puts the magnetic metals Cr, Fe and Co too low in energy beside many of their compounds, so one that has been made can seem unstable, most of all where that element is among its competing phases. In our tests, the formation energies of CoSb, Co₂P, Zr₂Co, HfCo₂, FeGe, FeSi and Cr₃Si lay about 0.1 to 0.2 eV per atom above measured ones, but those of Pt's alloys with Cr or Fe (CrPt₃, FePt, FePt₃ and Fe₃Pt) lay about as far below.", "r²SCAN can give a metal moments that are too large, or that the real one lacks, and can choose the wrong order."], "caution": "Some of these results are doubtful; see the notes after them.", "structure": {"cell": {"a": 8.719, "b": 5.027, "c": 13.041, "beta": 103.28}, "sites": [["Ti", "8f", 0.044, 0.0821, 0.8896], ["V", "8f", 0.1114, 0.4109, 0.0839], ["V", "8f", 0.2246, 0.4185, 0.4161], ["Fe", "4e", 0, 0.4269, 0.25], ["Fe", "8f", 0.2439, 0.1592, 0.25], ["C", "4c", 0.25, 0.25, 0], ["C", "8f", 0.0828, 0.2482, 0.4999]], "relaxed_in": "r²SCAN", "before_relaxation": {"source": "a calculated one from the Open Quantum Materials Database", "space_group": "C2/c", "cell": {"a": 8.7, "b": 5.016, "c": 12.809, "beta": 103.29}, "sites": [["Ti", "8f", 0.0441, 0.0824, 0.8872], ["V", "8f", 0.112, 0.412, 0.0866], ["V", "8f", 0.2236, 0.4178, 0.4133], ["Fe", "4e", 0, 0.4237, 0.25], ["Fe", "8f", 0.2457, 0.1617, 0.25], ["C", "4c", 0.25, 0.25, 0], ["C", "8f", 0.0822, 0.2467, 0.4998]]}}, "values": {"formation_energy_eV_per_atom": -0.43, "energy_above_hull_meV_per_atom": 106, "cohesive_energy_eV_per_atom": 5.84, "band_gap_eV": 0.0, "states_at_fermi_level_per_eV_per_atom": 0.56, "unenhanced_sommerfeld_coefficient_mJ_per_K2_per_mol_of_atoms": 1.33, "density_g_per_cm3": 6.01, "volume_Å3_per_atom": 11.59, "magnetic_order": "ferromagnetic", "kind_of_order_is_decided_in_this_method": false, "net_moment_μB_per_formula_unit": 5.23, "dimensions_of_bonding": 3, "is_polar": false, "nearest_neighbours_Å": {"V–C": 1.97, "Ti–C": 2.17, "Fe–Fe": 2.52}, "neighbours": {"Ti": "3 C (2 at 2.17 and 1 at 2.20 Å), 8 V at 2.88 to 2.97 Å, 6 Fe at 3.00 to 3.16 Å and 1 Ti at 3.25 Å", "V1 and V2": "3 C at 1.97 to 2.02 Å, 3 Fe at 2.54 to 2.57 Å, 5 V at 2.72 to 2.93 Å and 4 Ti at 2.88 to 2.97 Å", "Fe1 and Fe2": "4 Fe at 2.52 Å, 4 V at 2.54 to 2.57 Å and 4 Ti at 3.00 to 3.16 Å", "C1 and C2": "4 V at 1.97 to 2.02 Å and 2 Ti at 2.17 to 2.20 Å [CV₄Ti₂ octahedron, angles 85 to 97°]"}, "lowest_mixture_of_other_formulas": [{"formula": "V2C", "space_group": "Pnma", "share_of_atoms": 0.333, "formation_energy_eV_per_atom": -0.572, "structure_is_by_analogy": true}, {"formula": "Ti6C5", "space_group": "C2/m", "share_of_atoms": 0.306, "formation_energy_eV_per_atom": -0.984, "structure_is_from": "Alexandria"}, {"formula": "VFe2", "space_group": "I4/mmm", "share_of_atoms": 0.25, "formation_energy_eV_per_atom": -0.127, "structure_is_by_analogy": true}, {"formula": "VFe3", "space_group": "Immm", "share_of_atoms": 0.111, "formation_energy_eV_per_atom": -0.115, "structure_is_from": "our own calculations"}], "energy_above_that_mixture_meV_per_atom": 106}, "notes_on_the_results": {"notes": ["Through its 3 C, Ti shares edges with 1 Ti and 2 V, and corners with 1 Ti (Ti–C–Ti 180°) and 8 V. Through its 3 C, each V shares edges with 1 Ti and 2 V, and corners with 4 Ti and 5 V (V–C–V 92 to 180°). That count leaves out Fe.", "The formation energy is relative to ω-Ti (lower in r²SCAN than its usual form), bcc V, ferromagnetic bcc Fe and graphite.", "The V₂C in the mixture lies 9 meV per atom below a measured form, which is in space group Pbcn (COD 1533881).", "The magnetic order is undecided, since the lowest states are too close to rank with confidence."]}, "run_times": {"relaxation_and_ground_state": ["The learned potential PET-OMat, first guess at the structure, which DFT may not use (24 atoms): 5 s on 4 vCPUs (AMD EPYC).", "r²SCAN single point (24 atoms, 36 k-points, spin-polarised): 53 s on 4 vCPUs (Intel Xeon).", "r²SCAN single point, 26 runs: from 17 s (24 atoms, 192 k-points, light settings) to 2.5 min (24 atoms, 192 k-points, spin-polarised, light settings) on 16 vCPUs, summing to 33 min.", "r²SCAN relaxation, 3 runs (24 atoms, spin-polarised): from 1.9 min (180 k-points, 6 steps) to 3.8 min (160 k-points, 7 steps) on 16 vCPUs (Intel Xeon), summing to 7.8 min.", "r²SCAN single point with band energies (24 atoms, 300 k-points, bands at 265 k-points, spin-polarised): 3.3 min on 16 vCPUs (Intel Xeon).", "Together these used 12 vCPU-hours."]}}